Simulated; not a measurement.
{"formula": "Ba2AuGa4Al3", "space_group": "P-4m2", "property": "orbital make-up of the electronic states", "method": {"name": "r²SCAN, with Löwdin's projections of the states", "program": "our DFT code", "known_error": "In our tests on 61 crystals, our DFT code and VASP agreed within 0.05 eV on a centre and 1 point on a share nine times in ten, but another choice of orbitals often changes a share by 10 to 60% of itself, and typically moves a centre by 0.1 eV, or by 0.3 for an early metal's d and 0.7 for a metal's p."}, "notes": ["Our DFT code projects the states on free atoms' orbitals, made orthogonal by Löwdin's method, and our own script averages over energy, so counts and shares are approximate.", "A shell's centre is the mean energy of the middle 80% of its filled states, over all its element's atoms, and its marks are the means around their 10% and 90% points. Its count includes its share of the bonds, so a formally empty shell has one too.", "Energies are from the Fermi level, and states are counted down to −12 eV, or −17 for Ba 5p, Ga 4s, Ga 4p and Al 3p. A shell may have gaps between its marks, so its centre is a mean and needn't be a level. Weight in a distant band can pull a mark far out, and the centre too.", "Densities of states are of both spins, and are converged to about 5%, except beside narrow peaks and in dips. Those at the Fermi level are averaged over about 0.1 eV, so beside a steep edge they take in its tail.", "The rest of the states lies in shells that aren't named, such as most elements' outer s, or in no orbital, as between the atoms. Most metals' empty p shells aren't projected on, so their neighbours' counts and shares take in part of that weight.", "The empty d shell of Ba is projected on for the shares, and not for the counts.", "The d shell of Ba is wide enough to take in part of the neighbours' states, so its weight at the Fermi level can be too high.", "These states are calculated without spin–orbit coupling, which would split Au 5d and Ba 5p."], "values": {"filled_shells": {"Ba 5p": {"electrons_per_atom": 5.9, "centre_eV": -13.41, "lower_mark_eV": -13.6, "upper_mark_eV": -12.0}, "Au 5d": {"electrons_per_atom": 9.6, "centre_eV": -4.7, "lower_mark_eV": -5.7, "upper_mark_eV": -3.3}, "Ga 4s": {"electrons_per_atom": 1.2, "centre_eV": -6.34, "lower_mark_eV": -8.8, "upper_mark_eV": -2.1}, "Ga 4p": {"electrons_per_atom": 2.4, "centre_eV": -2.76, "lower_mark_eV": -7.4, "upper_mark_eV": -0.5}, "Al 3p": {"electrons_per_atom": 2.2, "centre_eV": -3.18, "lower_mark_eV": -8.6, "upper_mark_eV": -0.7}}, "states_at_the_fermi_level_per_eV_per_atom": 0.34, "mean_states_per_eV_per_atom_in_ranges_from_the_fermi_level": {"−1.5 to 0 eV": 0.45, "−0.3 to 0 eV": 0.34, "0 to 0.3 eV": 0.32, "0 to 1.5 eV": 0.27}, "shares_at_the_fermi_level_percent": {"Ga 4p": 42, "Ba 5d": 22, "Al 3p": 19, "Ga 4s": 6, "Au 5d": 4, "the rest": 8}, "states_at_the_fermi_level_per_eV_per_atom_of_its_element": {"Ba 5d": 0.36, "Au 5d": 0.12, "Ga 4s": 0.05, "Ga 4p": 0.35, "Al 3p": 0.22}}, "structure": {"cell": {"a": 4.533, "c": 11.038}, "sites": [["Ba", "2g", 0, 0.5, 0.2515], ["Au", "1a", 0, 0, 0], ["Ga", "1c", 0.5, 0.5, 0.5], ["Ga", "1d", 0, 0, 0.5], ["Ga", "2g", 0, 0.5, 0.8714], ["Al", "1b", 0.5, 0.5, 0], ["Al", "2g", 0, 0.5, 0.6279]], "relaxed_in": "r²SCAN", "starting_structure": "a calculated one from the Alexandria database"}, "ground_state": {"method": "r²SCAN", "program": "our DFT code", "energy_above_hull_meV_per_atom": 62, "magnetic_order": "none"}, "notes_on_the_results": {"notes": ["Within 1.5 eV of the Fermi level the density of states, per eV and atom and averaged over about 0.1 eV, is highest (0.60) at the lower end of that range. Within 1.5 eV of the Fermi level it is lowest (0.14) at +0.60 eV."]}, "run_times": {"this_property": ["Our DFT code, r²SCAN single point with density of states, 2 runs (10 atoms, 256 k-points, 1,350-point k-mesh for the density of states): 27 s each on 16 vCPUs (AMD EPYC).", "Of these, the runs added for the analysis of the shells (methods run: r²SCAN) used 7.2 vCPU-minutes.", "Of these, the runs added for the analysis of the Fermi level (methods run: r²SCAN) used 7.2 vCPU-minutes.", "A calculation may also rest on runs that weren't added for it."]}}